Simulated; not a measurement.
{"formula": "Tb3CuSiS7", "space_group": "P6_3", "property": "orbital make-up of the electronic states", "method": {"name": "r²SCAN, with Löwdin's projections of the states", "program": "our DFT code", "known_error": "In our tests on 61 crystals, our DFT code and VASP agreed within 0.05 eV on a centre and 1 point on a share nine times in ten, but another choice of orbitals often changes a share by 10 to 60% of itself, and typically moves a centre by 0.1 eV, or by 0.3 for an early metal's d and 0.7 for a metal's p."}, "notes": ["Our DFT code projects the states on free atoms' orbitals, made orthogonal by Löwdin's method, and our own script averages over energy, so counts and shares are approximate.", "A shell's centre is the mean energy of the middle 80% of its filled states, over all its element's atoms, and its marks are the means around their 10% and 90% points. Its count includes its share of the bonds, so a formally empty shell has one too.", "Energies are from the valence-band top, and states are counted down to −12 eV, or −17 for Tb 5d, Si 3p and S 3p. A shell may have gaps between its marks, so its centre is a mean and needn't be a level. Weight in a distant band can pull a mark far out, and the centre too.", "The shares of the highest filled and the lowest empty state are means over any states that are degenerate with them. Those within 0.3 eV can differ, since a flatter band nearby can outweigh that state.", "The rest of the states lies in shells that aren't named, such as most elements' outer s, or in no orbital, as between the atoms. Most metals' empty p shells aren't projected on, so their neighbours' counts and shares take in part of that weight.", "The d shell of Tb is wide enough to take in part of the neighbours' states, so its weight in the filled states can be too high.", "The remaining notes are on the crystal's structure and ground state.", "Tb is calculated as trivalent, with its 4f electrons held in the core, so their moment and levels are left out. Its PAW file is pslibrary's, regenerated with an added f projector that was set by agreement with VASP.", "r²SCAN puts Cu's and Ag's filled d levels too high, so such a compound's gap is typically 0.6 to 1.1 eV too narrow, and can close."], "structure": {"cell": {"a": 9.91, "c": 5.696}, "sites": [["Tb", "6c", 0.128, 0.3572, 0], ["Cu", "2a", 0, 0, 0.4608], ["Si", "2b", "1/3", "2/3", 0.589], ["S", "2b", "1/3", "2/3", 0.2205], ["S", "6c", 0.0928, 0.256, 0.4751], ["S", "6c", 0.1076, 0.5842, 0.7367]], "relaxed_in": "r²SCAN", "starting_structure": "a calculated one from the Materials Project"}, "values": {"filled_shells": {"Tb 5d": {"electrons_per_atom": 1.8, "centre_eV": null, "lower_mark_eV": null, "upper_mark_eV": -1.0}, "Cu 3d": {"electrons_per_atom": 9.7, "centre_eV": -1.78, "lower_mark_eV": -3.5, "upper_mark_eV": -0.4}, "Si 3p": {"electrons_per_atom": 2.2, "centre_eV": null, "lower_mark_eV": null, "upper_mark_eV": -3.0}, "S 3p": {"electrons_per_atom": 4.7, "centre_eV": -2.79, "lower_mark_eV": -5.0, "upper_mark_eV": -0.9}}, "shares_within_0.3_eV_of_the_valence_band_top_percent": {"S 3p": 59, "Cu 3d": 31, "Tb 5d": 7, "the rest": 3}, "shares_within_0.3_eV_of_the_conduction_band_bottom_percent": {"Tb 5d": 79, "S 3p": 6, "Si 3p": 2, "the rest": 13}, "shares_of_the_highest_filled_state_percent": {"S 3p": 65, "Cu 3d": 27, "Tb 5d": 4, "the rest": 3}, "shares_of_the_lowest_empty_state_percent": {"Tb 5d": 80, "S 3p": 4, "Si 3p": 3, "the rest": 13}}, "ground_state": {"method": "r²SCAN", "program": "our DFT code", "energy_above_hull_meV_per_atom": 0, "magnetic_order_without_4f_moments": "none"}, "notes_on_the_results": {"notes": ["Part of Tb 5d lies far down, among the s bands, which pull its lower mark down to −12.0 eV, and can pull its centre too, which comes out at −3.78 eV, so neither is given as a value.", "Part of Si 3p lies far down, among the s bands, which pull its lower mark down to −13.0 eV, and can pull its centre too, which comes out at −7.36 eV, so neither is given as a value."]}, "run_times": {"this_property": ["Our DFT code, r²SCAN single point with density of states (24 atoms, 45 k-points, 490-point k-mesh for the density of states): 67 s on 16 vCPUs (AMD EPYC)."]}}